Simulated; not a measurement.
{"series": "Al0.67Sc0.33N with 9 X on cation sites and 3 anion vacancies, in a cell of 48 formula units, stress-free", "what_changes": "the element X", "about": "These values are gathered from the members' own records, and the series may have further members that aren't given here. A pair of members is compared in the methods that have both. The methods disagree on it if two put it in opposite orders, each by more than any stated margin, and it's otherwise too close to tell if one is within that margin. Signs are counted likewise. A percentage is null where the mean size is within the margin. Agreement between methods doesn't show that they're right.", "quantities": [{"quantity": "the rock salt phase's energy over the wurtzite phase's, in meV per formula unit", "methods_and_checks": ["DFT, from structures that the learned potential PET-MAD proposed. Each semilocal functional has its own relaxations, and any other method is a single point on those of r²SCAN+rVV10. Rock salt's cations are always quasi-random. The nearest checks against measurements follow, for r²SCAN+rVV10. The dopant's share past which rock salt is lower than wurtzite, against where it first appears in films: 33% off on 4 values (mark 25%). This missed our marks. It's 49% against 35 to 40% in AlScN, 37% against 58% in ZnMgO, and 19% against 30% in AlCrN."], "members": [{"member": "Mg", "note": "The wurtzite phase isn't kept in PBEsol and LDA.", "r²SCAN+rVV10": -64.9, "r²SCAN": -24.6, "HSE06": -41.9}, {"member": "Ca", "note": "The wurtzite phase isn't kept in r²SCAN, PBEsol and LDA. Its own record lists a doubt. In r²SCAN, the rock salt phase distorted past our own limit of 0.40 Å rms.", "r²SCAN+rVV10": 9.3, "HSE06": 25.3}, {"member": "Zn", "r²SCAN+rVV10": 45.6, "r²SCAN": 91.4, "PBEsol": 1.9, "LDA": -20.1, "HSE06": 73.3}, {"member": "Be", "r²SCAN+rVV10": 75.1, "r²SCAN": 109.5, "PBEsol": 18.1, "LDA": 0.2, "HSE06": 86.1}], "agreement": {"margin": 2.0, "all methods": {"on_each_member's_sign": {"agree": 2, "disagree": 1, "too_close_to_tell": 1}, "on_each_pair's_order": {"agree": 6, "disagree": 0}}, "HSE06 against r²SCAN+rVV10": {"on_each_member's_sign": {"agree": 4, "disagree": 0}, "on_each_pair's_order": {"agree": 6, "disagree": 0}, "mean_difference": 19.4, "mean_absolute_difference_as_percent_of_the_mean_size": 39.9, "mean_absolute_difference_in_changes_between_members_as_percent_of_their_mean_size": 12.5}, "r²SCAN against r²SCAN+rVV10": {"on_each_member's_sign": {"agree": 3, "disagree": 0}, "on_each_pair's_order": {"agree": 3, "disagree": 0}, "mean_difference": 40.2, "mean_absolute_difference_as_percent_of_the_mean_size": 64.9, "mean_absolute_difference_in_changes_between_members_as_percent_of_their_mean_size": 8.1}, "PBEsol against r²SCAN+rVV10": {"on_each_member's_sign": {"agree": 1, "disagree": 0, "too_close_to_tell": 1}, "on_each_pair's_order": {"agree": 1, "disagree": 0}, "mean_difference": -50.3, "mean_absolute_difference_as_percent_of_the_mean_size": 83.4, "mean_absolute_difference_in_changes_between_members_as_percent_of_their_mean_size": 45.1}, "LDA against r²SCAN+rVV10": {"on_each_member's_sign": {"agree": 0, "disagree": 1, "too_close_to_tell": 1}, "on_each_pair's_order": {"agree": 1, "disagree": 0}, "mean_difference": -70.3, "mean_absolute_difference_as_percent_of_the_mean_size": 116.5, "mean_absolute_difference_in_changes_between_members_as_percent_of_their_mean_size": 31.2}}}, {"quantity": "the wurtzite phase's gap, in eV", "methods_and_checks": ["DFT, from structures that the learned potential PET-MAD proposed. Each semilocal functional has its own relaxations, and any other method is a single point on those of r²SCAN+rVV10. The gap counts a defect's level. The nearest checks against measurements follow. The HSE06 gap, against AlScN, AlBN, AlYN and ZnMgO films: 12% off on 13 values (mark 10%); the changes are 39% off; 7 of 8 go the right way. This missed our marks."], "members": [{"member": "Mg", "note": "The wurtzite phase isn't kept in PBEsol and LDA.", "r²SCAN+rVV10": 1.56, "r²SCAN": 1.76, "HSE06": 2.21}, {"member": "Ca", "note": "The wurtzite phase isn't kept in r²SCAN, PBEsol and LDA.", "r²SCAN+rVV10": 1.59, "HSE06": 2.22}, {"member": "Zn", "r²SCAN+rVV10": 1.39, "r²SCAN": 1.49, "PBEsol": 1.23, "LDA": 1.2, "HSE06": 2.16}, {"member": "Be", "r²SCAN+rVV10": 2.23, "r²SCAN": 2.34, "PBEsol": 1.88, "LDA": 1.83, "HSE06": 3.02}], "agreement": {"margin": 0.03, "all methods": {"on_each_member's_sign": {"agree": 4, "disagree": 0}, "on_each_pair's_order": {"agree": 5, "disagree": 0, "too_close_to_tell": 1}}, "HSE06 against r²SCAN+rVV10": {"on_each_member's_sign": {"agree": 4, "disagree": 0}, "on_each_pair's_order": {"agree": 5, "disagree": 0, "too_close_to_tell": 1}, "mean_difference": 0.71, "mean_absolute_difference_as_percent_of_the_mean_size": 41.9, "mean_absolute_difference_in_changes_between_members_as_percent_of_their_mean_size": 23.5}, "r²SCAN against r²SCAN+rVV10": {"on_each_member's_sign": {"agree": 3, "disagree": 0}, "on_each_pair's_order": {"agree": 3, "disagree": 0}, "mean_difference": 0.137, "mean_absolute_difference_as_percent_of_the_mean_size": 7.9, "mean_absolute_difference_in_changes_between_members_as_percent_of_their_mean_size": 11.9}, "PBEsol against r²SCAN+rVV10": {"on_each_member's_sign": {"agree": 2, "disagree": 0}, "on_each_pair's_order": {"agree": 1, "disagree": 0}, "mean_difference": -0.255, "mean_absolute_difference_as_percent_of_the_mean_size": 14.1, "mean_absolute_difference_in_changes_between_members_as_percent_of_their_mean_size": 22.6}, "LDA against r²SCAN+rVV10": {"on_each_member's_sign": {"agree": 2, "disagree": 0}, "on_each_pair's_order": {"agree": 1, "disagree": 0}, "mean_difference": -0.295, "mean_absolute_difference_as_percent_of_the_mean_size": 16.3, "mean_absolute_difference_in_changes_between_members_as_percent_of_their_mean_size": 25.0}}}]}